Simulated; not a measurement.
{"formula": "ScPdAuZn", "space_group": "F-43m", "property": "Mössbauer parameters", "of": {"nucleus": "197Au"}, "method": {"name": "r²SCAN", "program": "dft", "known_error": "In our tests on ten salts, and no alloy, its splittings missed the measured ones by 0.4 mm/s on average, and by as much where they were small."}, "notes": ["The parameters are for atoms at rest. They are calculated with harder PAW data than usual. Velocities are for the γ ray of 77.3 keV.", "The line was fitted to shifts from −1.47 to +2.45 mm/s, so one outside that range may be further off.", "The values leave out spin–orbit coupling."], "structure": {"cell": {"a": 6.42}, "sites": [["Sc", "4a", 0, 0, 0], ["Pd", "4c", 0.25, 0.25, 0.25], ["Au", "4d", 0.75, 0.75, 0.75], ["Zn", "4b", 0.5, 0.5, 0.5]], "relaxed_in": "r²SCAN", "starting_structure": "a calculated one from the Open Quantum Materials Database"}, "values": {"sites": {"Au": {"isomer_shift_mm_per_s": null, "quadrupole_splitting_mm_per_s": 0}}}, "ground_state": {"method": "r²SCAN", "program": "dft", "energy_above_hull_meV_per_atom": 43, "magnetic_order": "none"}, "notes_on_the_results": {"notes": ["At Au the isomer shift comes out as +4.94 mm/s.", "By Löwdin's projections, Au's d orbitals hold 9.64 electrons. These counts move charge from anions to cations, so they compare only between sites with like neighbours, and to about 0.03 electron.", "The isomer shift is against a source in Pt, from the density at the nucleus by a straight line that is fitted to the measured shifts of 12 sites. It misses those by nearly a fifth of their range, so the shift isn't given as a value."]}, "run_times": {"this_property": ["r²SCAN single point with electric field gradients, 2 runs (4 atoms, 800 eV cutoff): 39 s (18×18×18 k-mesh) and 90 s (25×25×25 k-mesh) on 4 vCPUs (AMD EPYC).", "r²SCAN single point (4 atoms, 15×15×15 k-mesh): 16 s on 4 vCPUs (AMD EPYC).", "Together these used 9.7 vCPU-minutes."]}}